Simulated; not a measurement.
{"formula": "Fr2NaPuCl6", "space_group": "Fm-3m", "property": "relaxed structure and formation energy", "method": {"name": "r²SCAN+U (U = 1 eV on Pu)", "program": "dft", "known_error": "On 18 oxides and halides of Np and Pu in our tests, each left out of the fit of its elements' energies, it missed measured formation enthalpies by 0.04 eV per atom on average, but, partly against estimated enthalpies, it put some halides 0.05 to 0.27 too low."}, "notes": ["DFT took every step of the relaxation. No distortion of lower symmetry was looked for, except any that an order of spins or orbitals brings, so the crystal may be unstable against one.", "The values with spin–orbit coupling rest on a further run, with no atom moved and the spins started along c. All the others leave it out.", "The hull is built from a list of measured and predicted phases of these elements, in the same method. Most of those were relaxed by a learned potential and then loosely by DFT, which in a few left the potential's cell as it was.", "The energies of the metals with a U, and of O₂, F₂ and Cl₂, each have a shift that is fitted to measured formation enthalpies.", "The density takes Pu's mass number as 244.", "The formation energy is relative to bcc Fr (a calculated form, as the solid has never been made), bcc Na, Pu's fitted energy and Cl₂'s fitted energy.", "Our list of phases has no other structure of this formula, so none was compared.", "Nearly all the compounds of Fr from which the hull is built are copies of like elements' compounds, so a missing competing phase is likelier than usual.", "The moments on plutonium are the spins alone, without the orbital moment, which opposes the spin and is usually as large or larger. The real moments on plutonium, and their order, may be quite different, or they may vanish. With five 5f electrons plutonium's real moment is about 1 μB at most, and with six it is zero, so a larger spin here doesn't mean a larger real moment.", "Francium and plutonium have no stable isotopes, so this crystal is radioactive.", "The formation energy isn't corrected for spin–orbit coupling.", "In our tests on NpO₂ and PuO₂, the gap in r²SCAN+U was 0.9 to 1.4 eV too narrow (against the measured gaps in McCleskey et al., J. Appl. Phys. 113, 013515, 2013).", "With spin–orbit coupling a gap in r²SCAN+U is usually too narrow, so it needn't be nearer the real one than the gap without.", "r²SCAN+U can choose the wrong magnetic order, or give one to a crystal that really has none."], "caution": "Some of these results are doubtful; see the notes after them.", "values": {"formation_energy_eV_per_atom": -2.346, "energy_above_hull_meV_per_atom": 0, "band_gap_eV": 2.06, "gap_is_direct": true, "least_direct_gap_eV": 2.06, "density_g_per_cm3": 4.67, "volume_Å3_per_atom": 32.91, "magnetic_order": "ferromagnetic", "kind_of_order_is_decided_in_this_method": false, "net_moment_μB_per_formula_unit": 5.0, "band_gap_with_spin_orbit_eV": 1.78, "dimensions_of_bonding": 3, "is_polar": false, "nearest_neighbours_Å": {"Pu–Cl": 2.72, "Na–Cl": 2.76, "Fr–Cl": 3.87}, "neighbours": {"Fr": "12 Cl at 3.87 Å [FrCl₁₂ cuboctahedron]", "Na": "6 Cl at 2.76 Å [NaCl₆ octahedron]", "Pu": "6 Cl at 2.72 Å [PuCl₆ octahedron]", "Cl": "1 Pu at 2.72 Å, 1 Na at 2.76 Å and 4 Fr at 3.87 Å"}, "lowest_mixture_of_other_formulas": [{"formula": "Fr2PuCl5", "space_group": "Pnma", "share_of_atoms": 0.8, "formation_energy_eV_per_atom": -2.378, "structure_is_by_analogy": true}, {"formula": "NaCl", "space_group": "Fm-3m", "share_of_atoms": 0.2, "formation_energy_eV_per_atom": -2.086, "structure_is_from": "the Materials Project"}], "energy_above_that_mixture_meV_per_atom": -26}, "structure": {"cell": {"a": 10.959}, "sites": [["Fr", "8c", 0.25, 0.25, 0.25], ["Na", "4a", 0, 0, 0], ["Pu", "4b", 0.5, 0.5, 0.5], ["Cl", "24e", 0.252, 0, 0]], "relaxed_in": "r²SCAN+U (U = 1 eV on Pu)", "before_relaxation": {"source": "a guess, made by putting other elements into another crystal's structure, with its cell estimated from like compounds, by learned potentials and a fit to DFT's volumes", "space_group": "Fm-3m", "cell": {"a": 10.977}, "sites": [["Fr", "8c", 0.25, 0.25, 0.25], ["Na", "4a", 0, 0, 0], ["Pu", "4b", 0.5, 0.5, 0.5], ["Cl", "24e", 0.2516, 0, 0]]}}, "notes_on_the_results": {"notes": ["Through its 6 Cl, Na shares corners with 6 Pu. Through its 6 Cl, Pu shares corners with 6 Na. That count leaves out Fr.", "The relaxed crystal is itself among the listed phases, one built by analogy with a form of Cs₂NaUCl₆.", "The magnetic order is undecided, since the lowest states are too close to rank with confidence. The spins lie 7.7 Å or more apart and hardly couple, so they would be paramagnetic at all but the lowest temperatures.", "Occupations of the f shells' natural orbitals, out of 1 for each spin, with U = 1 eV on Pu: Pu, majority 1.00, 0.99 × 4, 0.07 × 2 and minority 0.04 × 3, 0.02 × 3, 0.00. These 5f orbitals are found without spin–orbit coupling, which would mix them, so the real states are combinations of them.", "The electrons with a U may settle in several states, and this is the lowest that a search found in this cell. The orbitals with a U have less symmetry than the starting structure, and the atoms were free to follow.", "The band gap is direct, at X. Both edges of the gap belong to the majority spin. The valence bands are as high at W, to within 0.01 eV."]}, "run_times": {"relaxation_and_ground_state": ["r²SCAN+U single point, 8 runs (10 atoms, spin-polarised): from 26 s (3×3×3 k-mesh, light settings) to 46 s (3×3×3 k-mesh) on 4 vCPUs (Intel Xeon), summing to 4.5 min.", "r²SCAN+U single point, 2 runs (20 atoms, 32 k-points, spin-polarised, light settings): 20 to 32 s each on 16 vCPUs (Intel Xeon).", "r²SCAN+U search for the lowest filling of the orbitals, 2 runs (10 atoms, 2×2×2 k-mesh, spin-polarised, light settings): 21 s to 2.0 min each on 4 vCPUs (Intel Xeon).", "r²SCAN+U relaxation, 2 runs (10 atoms, 3×3×3 k-mesh, spin-polarised, 4 steps): 93 to 96 s each on 4 vCPUs (Intel Xeon).", "r²SCAN+U relaxation, 3 runs (spin-polarised, 2 steps): from 36 s (10 atoms, 128 k-points) to 1.9 min (20 atoms, 64 k-points) on 16 vCPUs (Intel Xeon), summing to 3.1 min.", "r²SCAN+U single point with band energies, 2 runs (10 atoms, 128 k-points, spin-polarised): 29 s (bands at 45 k-points) and 30 s (bands at 43 k-points) on 16 vCPUs (Intel Xeon).", "r²SCAN+U single point with band energies (10 atoms, 3×3×3 k-mesh, bands at 15 k-points, spin-polarised): 48 s on 4 vCPUs (Intel Xeon).", "r²SCAN+U+SOC single point with band energies, 2 runs (10 atoms, 3×3×3 k-mesh): 98 s (bands at 15 k-points) and 3.5 min (with a search for the band edges over many further k-points) on 16 vCPUs (Intel Xeon).", "Together these used 3.4 vCPU-hours."]}}